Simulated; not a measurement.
{"formula": "Fe3PdP2", "space_group": "Pmc2_1", "property": "plasma frequency and Fermi velocity", "method": {"name": "r²SCAN", "program": "The DFT code and BoltzTraP2 26.3.1", "known_error": "In our tests on 28 metals, its plasma frequencies missed the measured ones by 13% in the median and were mostly too high, most of all in the magnets Fe and FeSn, at 1.7 and 2.6 times the measured."}, "notes": ["BoltzTraP2 interpolated the bands from 330 irreducible k-points. The sums over the Fermi surface are at 300 K, without spin–orbit coupling. The plasma frequency is Drude's, unscreened. All electrons are taken to have one mean free path λ, which isn't calculated. Correlations that make electrons heavier are left out.", "These are the figures of the magnetic order that is given, and can change much with that order.", "The remaining notes are on the crystal's structure and ground state.", "r²SCAN puts the magnetic metals Cr, Fe and Co too low in energy beside many of their compounds, so one that has been made can seem unstable, most of all where that element is among its competing phases.", "r²SCAN can give a metal moments that are too large, or that the real one lacks, and can choose the wrong order."], "caution": "Some of these results are doubtful; see the notes after them.", "values": {"plasma_frequency_eV": 1.17, "rms_fermi_velocity_1e5_m_per_s": 1.58, "resistivity_times_mean_free_path_1e-16_ohm_m2": 62.0, "lowest_plasma_frequency_eV": 1.13, "highest_plasma_frequency_eV": 1.24, "resistivity_times_mean_free_path_along_best_axis_1e-16_ohm_m2": 57.8, "resistivity_times_mean_free_path_along_worst_axis_1e-16_ohm_m2": 69.4}, "structure": {"cell": {"a": 3.638, "b": 6.557, "c": 5.963}, "sites": [["Fe", "2a", 0, 0.0862, 0], ["Fe", "2a", 0, 0.3124, 0.3792], ["Fe", "2b", 0.5, 0.1827, 0.6686], ["Pd", "2b", 0.5, 0.4122, 0.0499], ["P", "2a", 0, 0.3575, 0.7515], ["P", "2b", 0.5, 0.1188, 0.3057]], "relaxed_in": "r²SCAN", "starting_structure": "a guess, made by putting other elements into another crystal's structure, and relaxing or resizing it with learned potentials"}, "ground_state": {"method": "r²SCAN", "program": "dft", "energy_above_hull_meV_per_atom": 52, "magnetic_order": "antiferromagnetic"}, "notes_on_the_results": {"notes": ["The plasma frequency is 1.24 eV along c, 1.14 along b and 1.13 along a, with a root mean square of 1.17. On their own k-mesh, these sums have 0.25 states per eV and atom at the Fermi level.", "The resistivity times λ is 57.8 × 10⁻¹⁶ Ω m² along c, 60.0 along b and 69.4 along a, with a harmonic mean of 62.0.", "In this method it has few carriers, whose number rests on a slight overlap of the bands, so these figures are only rough."]}, "run_times": {"this_property": ["r²SCAN single point with band energies, 5 runs (24 atoms, 300 k-points, spin-polarised): from 73 s (bands at 63 k-points) to 3.5 min (bands at 320 k-points) on 16 vCPUs (AMD EPYC), summing to 12 min.", "BoltzTraP2, band interpolation and Boltzmann transport, 3 runs (24 atoms): from 5 s (18 bands, 63 irreducible k-points) to 7 s (20 bands, 330 irreducible k-points) on 4 vCPUs (AMD EPYC), summing to 17 s.", "Together these used 3.3 vCPU-hours."]}}